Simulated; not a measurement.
{"defect": "interstitial O", "place": "2.1 Å into the amorphous La₂O₃ from interface 1, amorphous La₂O₃ under amorphous HfO₂", "stack": "amorphous La₂O₃ on amorphous HfO₂", "series": ["interstitial O in a stack of amorphous La₂O₃ on amorphous HfO₂, by its depth at interface 1, amorphous La₂O₃ under amorphous HfO₂"], "model": "The clean cell has 210 atoms and is 11.0 × 11.0 Å in the plane. It repeats 13 Å of amorphous La₂O₃ and 12 Å of amorphous HfO₂, with no vacuum. The periodic stack has 13 Å of amorphous La₂O₃ and 12 Å of amorphous HfO₂, with two abrupt interfaces and no hydrogen. Both glasses were melted and quenched together, with walls to keep their cations from mixing, on the learned potential NEP89, and then annealed on the learned potential PET-MAD, while a restraint kept the layers from polarising along the normal. This one was chosen from 8 that r²SCAN relaxed, by their energies, gaps, built-in fields and odd coordinations. r²SCAN aged it by keeping whichever of 280 local disturbances lowered it, and relaxed its atoms and its period at a fixed area. It is one model of many possible local structures.", "method": "Plane-wave PAW DFT in our DFT code, with waves that fade out about a cutoff of 510 eV and end at 561, the one k-point (¼, ¼, ¼) and 0.01 eV of Gaussian smearing. The meta-GGA r²SCAN and the screened hybrid HSE06 each relaxed all the atoms, at a fixed lattice. The learned potential PET-MAD, which knows no charge, relaxed 74 starts near this site and proposed 32 forms. Rough neutral single points, and then the relaxed states' orbitals, suggested which charges could be stable with the Fermi level between about -0.7 and 5.0 eV on HSE06's scale below. No charge past ±4 was tried, nor past ±2 in a cell that differs from the clean one only by an O atom or an added H. r²SCAN relaxed the likeliest forms, and some that were built by rule, with the charge +2, +1, 0, −1 or −2. In each charge that it held, it also relaxed any new form among the lowest two that another learned potential found from those forms and 32 or more distortions. That search had two rounds, whose starts and forms are counted together, repeats included. The second had more and other distortions, and handed up to twice as many forms to r²SCAN. Where the added atom had taken a like atom's site, the atoms were numbered anew so that the interstitial comes last, if that centred the model of the images better or let a lower form at the same place count. HSE06 relaxed the lowest of them and further starts, with the charge +2, +1, 0, −1 or −2. Each charge's lowest state was then solved again, in every functional, with a free spin and a search for lower electronic states. A charge counts only if it stays at the defect. Its periodic images are removed by this study's own solution of Komsa and Pasquarello's model, with a Gaussian charge and a fitted dipole between layers of calculated permittivity, lined up at the far atoms. As a check, HSE06 relaxed each state again in a cell of twice the area, without that search. A layer's band edges are calculated apart, in the same functional on a k-mesh, and lined up by the potential at its inner atoms. They are the bulk material's, and lack a thin layer's confinement, though a monolayer's are those of the lone sheet. A crystal's have r²SCAN's shift from spin–orbit coupling, which nothing else has, and a glass's lie in the tails of its bands. No energy has vibrations or temperature.", "known_errors": "Against 10 measured levels of dangling bonds at Si and SiC under SiO₂, HSE06 was 0.58 eV off on average (28% of the gap). That failed our check, as it did no better between like cases than predicting no change. On Si its +1/0 levels were on average 0.31 eV too low (28%), and its 0/−1 levels 0.13 eV too high (12%). On SiC those of a C adatom over a second-layer C, which may not be the measured centre, were 2.01 eV too high (62%). Against 46 measured levels of main-group defects in bulk crystals, placed in the middle of such stacks' channels, HSE06 gave a value for 43, and was 0.13 eV off on average (7% of the gap). That missed our marks, but beat predicting no change between like cases. Against 24 measured levels of transition metals placed likewise, HSE06 was 0.18 eV off on average (13% of the gap). That passed our check. Against 9 measured levels in insulators, which are less surely assigned, HSE06 gave a value for 7, and was 0.54 eV off on average (8% of the insulator's calculated gap), mostly too low. That missed our marks, but beat predicting no change between like cases. Against 36 measured valence offsets at insulators, HSE06 was 0.73 eV off on average (36% of their size), mostly too low. That missed our marks, but beat predicting no change between like cases. HSE06's isotropic hyperfine couplings were a median of 22% from 9 measured ones. That missed our marks, but beat predicting no change between like cases. A 4×4 k-mesh moved r²SCAN's formation energies of seven defects by up to 0.03 eV (about 1%) in a stack on Si that is 12 Å wide, and a Si vacancy's by 0.18 eV (about 5%) in one of 11 Å. The search for forms had one round unless the method says two, and it can miss a lower one, above all in a glass. After one round, a harder search put some charge over 0.1 eV lower in r²SCAN in 18 of 70 random defects, by 0.55 eV on average (19% of those formation energies) and up to 1.3. After two, a third round did so in 8 of 50 others, by 0.47 eV on average (23% of those formation energies) and up to 1.0. A state with fewer than two unpaired electrons had our DFT code's light search for lower electronic states, and its standard one lowered none of 180 such states. In 139 defects, VASP's r²SCAN levels on the same structures differed by 0.02 eV on average (0.8% of the first layer's HSE06 gap).", "notes": ["In HSE06 these atoms have left their sites in the clean stack, by up to 1.8 Å: in charge +1 and 0, O47. The energies and levels of such a charge include that rearrangement.", "In charge −2 the atoms ended in different forms in HSE06 and r²SCAN, so part of their difference is one of structure.", "In HSE06's charge +1 and 0 the stack has rebonded well beyond the defect, and an atom over 5 Å away has moved by over 1 Å. Its energy and levels include that rearrangement.", "In HSE06's charge −1 the atoms that have moved or rebonded reach nearly or right across the cell, so that form may need its own periodic images. A cell of twice the area gave no check of it.", "A level within about 1 eV of an edge of amorphous La₂O₃ may be that of a carrier which the glass traps by itself, beside the defect.", "In charge −1 it lies 2.2 Å into the amorphous HfO₂ from interface 1, amorphous La₂O₃ under amorphous HfO₂.", "In charge −2 it lies 2.4 Å into the amorphous HfO₂ from interface 1, amorphous La₂O₃ under amorphous HfO₂.", "In the cell of twice the area, the stack rearranged far from the defect in charge +1 and 0, so that gives no check."], "conventions": "Edges, levels and orbitals count from each functional's own valence edge of amorphous La₂O₃, where that layer comes nearest to the defect. A formation energy has the Fermi level there, and exchanges atoms with O₂ molecules. Atoms keep their numbers in the clean stack. The near atoms' places count from the defect's centre, with z across the layers. Each is at its periodic image nearest that, so a bond may cross the cell's edge. An IAO charge is an atom's charge in our DFT code's intrinsic atomic orbitals. A distortion includes any shift of whole layers against each other, which so small a cell can exaggerate.", "band_edges_eV": {"HSE06": {"amorphous La₂O₃": {"valence": 0.0, "conduction": 4.72}, "amorphous HfO₂": {"valence": -0.69, "conduction": 4.86}}, "HISS": {"amorphous La₂O₃": {"valence": 0.0, "conduction": 5.35}, "amorphous HfO₂": {"valence": -0.85, "conduction": 5.5}}, "TASK": {"amorphous La₂O₃": {"valence": 0.0, "conduction": 4.85}, "amorphous HfO₂": {"valence": -0.68, "conduction": 4.64}}, "r²SCAN": {"amorphous La₂O₃": {"valence": 0.0, "conduction": 3.73}, "amorphous HfO₂": {"valence": -0.58, "conduction": 3.86}}}, "lowest held charges as the Fermi level rises through the gap of amorphous La₂O₃": {"HSE06": ["+1", "0", "−2"], "HISS": ["+1", "0", "−2"], "TASK": ["0", "−2"], "r²SCAN": ["0", "−2"]}, "charge_transition_levels": [{"charges": "+1/0", "eV": {"HSE06": 0.52, "HISS": 0.88, "TASK": -0.24, "r²SCAN": -0.06}, "against amorphous La₂O₃": {"in the gap": ["HSE06", "HISS"], "under the valence edge": ["TASK", "r²SCAN"]}, "in_HSE06": {"both_charges_can_be_the_lowest": true, "from the edges of amorphous La₂O₃, eV": {"over_valence": 0.52, "under_conduction": 4.2}, "from the edges of amorphous HfO₂, eV": {"over_valence": 1.22, "under_conduction": 4.34}, "at the fixed atoms of charge +1": {"vertical_level_eV": 1.98, "relaxation_energy_eV": 1.46}}}, {"charges": "0/−1", "eV": {"HSE06": 2.59, "HISS": 3.15, "TASK": 0.81, "r²SCAN": 1.45}, "against amorphous La₂O₃": {"in the gap": ["HSE06", "HISS", "TASK", "r²SCAN"]}, "in_HSE06": {"both_charges_can_be_the_lowest": false, "note": "The two charges differ in their bonds, so the distortion and any relaxation energy include that rebonding, which may have a barrier.", "from the edges of amorphous La₂O₃, eV": {"over_valence": 2.59, "under_conduction": 2.13}, "from the edges of amorphous HfO₂, eV": {"over_valence": 3.29, "under_conduction": 2.27}}}, {"charges": "0/−2", "eV": {"HSE06": 1.65, "HISS": 2.09, "TASK": 0.51, "r²SCAN": 0.82}, "against amorphous La₂O₃": {"in the gap": ["HSE06", "HISS", "TASK", "r²SCAN"]}, "in_HSE06": {"both_charges_can_be_the_lowest": true, "note": "The two charges differ in their bonds, so the distortion and any relaxation energy include that rebonding, which may have a barrier.", "from the edges of amorphous La₂O₃, eV": {"over_valence": 1.65, "under_conduction": 3.07}, "from the edges of amorphous HfO₂, eV": {"over_valence": 2.34, "under_conduction": 3.21}}}, {"charges": "−1/−2", "eV": {"HSE06": 0.71, "HISS": 1.04, "TASK": 0.21, "r²SCAN": 0.18}, "against amorphous La₂O₃": {"in the gap": ["HSE06", "HISS", "TASK", "r²SCAN"]}, "in_HSE06": {"both_charges_can_be_the_lowest": false, "note": "The two charges differ in their bonds, so the distortion and any relaxation energy include that rebonding, which may have a barrier.", "from the edges of amorphous La₂O₃, eV": {"over_valence": 0.71, "under_conduction": 4.01}, "from the edges of amorphous HfO₂, eV": {"over_valence": 1.4, "under_conduction": 4.15}, "at the fixed atoms of charge −1": {"vertical_level_eV": 2.53, "relaxation_energy_eV": 1.83}}}], "U = E(q+1) + E(q−1) − 2E(q), in eV, by q": {"0": {"HSE06": 2.07, "HISS": 2.26, "TASK": 1.05, "r²SCAN": 1.51}, "−1": {"HSE06": -1.88, "HISS": -2.11, "TASK": -0.6, "r²SCAN": -1.27}}, "charge_states": [{"charge": "+1", "formation_energy_eV": {"HSE06": -0.93, "HISS": -1.42, "r²SCAN": -0.38}, "in_HSE06": {"net_spin_moment_mu_B": 1, "atoms": [{"atom": "O211", "bonds_angstrom": {"O193": 1.302, "La15": 2.587, "La16": 2.62, "La10": 2.712, "La22": 3.101}, "iao_charge": -0.17}, {"atom": "O193", "bonds_angstrom": {"O211": 1.302, "La17": 2.524, "La15": 2.619}, "bond_angles_degrees": [74.1, 101.2, 161.5], "iao_charge": -0.17, "iao_charge_in_the_clean_stack": -0.75}, {"atom": "La4", "bonds_angstrom": {"O37": 2.323, "O166": 2.344, "O69": 2.357, "O74": 2.397, "O40": 2.412}, "iao_charge": 1.03, "iao_charge_in_the_clean_stack": 1.1}, {"atom": "O47", "bonds_angstrom": {"La21": 2.329, "La17": 2.367, "La2": 2.399, "La26": 2.64}, "bond_angles_degrees": [92.4, 96.7, 101.5, 102.9, 106.1, 144.9], "iao_charge": -0.71, "iao_charge_in_the_clean_stack": -0.78}, {"atom": "La13", "bonds_angstrom": {"O204": 2.295, "O76": 2.426, "O37": 2.43, "O69": 2.456, "O38": 2.501, "O44": 2.701}, "iao_charge": 1.09, "iao_charge_in_the_clean_stack": 1.11}, {"atom": "O41", "bonds_angstrom": {"La25": 2.375, "La6": 2.508, "La31": 2.514, "La27": 2.674}, "bond_angles_degrees": [86.8, 97.3, 100.1, 105.5, 112.6, 150.1], "iao_charge": -0.77, "iao_charge_in_the_clean_stack": -0.76}, {"atom": "La14", "bonds_angstrom": {"O181": 2.289, "O57": 2.351, "O79": 2.374, "O76": 2.42, "O197": 2.445}, "iao_charge": 1.09, "iao_charge_in_the_clean_stack": 1.14}, {"atom": "La16", "bonds_angstrom": {"O191": 2.351, "O39": 2.377, "O61": 2.389, "O67": 2.452, "O158": 2.479, "O49": 2.489, "O211": 2.62}, "iao_charge": 1.05, "iao_charge_in_the_clean_stack": 1.11}], "new_bonds_angstrom": {"La3–O81": 3.05, "La10–O211": 2.71, "La15–O211": 2.59, "La16–O211": 2.62, "La17–O47": 2.37, "La22–O211": 3.1, "La26–O47": 2.64, "La27–O41": 2.67, "La29–O75": 2.63, "O193–O211": 1.3}, "broken_bonds_angstrom": {"La4–O47": 4.01, "La13–O41": 3.94, "La14–O47": 4.73, "La16–O193": 3.31, "La18–O37": 3.58}, "largest_move_of_a_host_atom_angstrom": {"within 5 Å": 0.75, "beyond": 1.77}, "hirshfeld_spins": {"O193": 0.48, "O211": 0.42}, "hyperfine_couplings_MHz": [{"atom": "O193", "isotope": "O-17", "isotropic": -45.2, "principal_values": [-223.4, 42.0, 45.9]}, {"atom": "O211", "isotope": "O-17", "isotropic": -38.8, "principal_values": [-197.2, 38.0, 42.7]}, {"atom": "La10", "isotope": "La-139", "isotropic": -15.4, "principal_values": [-22.2, -17.1, -6.8]}, {"atom": "O77", "isotope": "O-17", "isotropic": -2.9, "principal_values": [-11.8, 1.4, 1.8]}], "localised_orbitals": [{"eV": 1.41, "spin": "down", "filling": 0.0, "share_on_the_near_atoms": 0.97, "largest_shares": {"O193": 0.46, "O211": 0.4}}], "included_correction_for_periodic_images_eV": 0.02, "near_atoms_angstrom": {"O211": [-0.01, 0.06, 0.05], "O193": [-0.15, 1.26, -0.44], "La15": [-2.4, 0.02, -0.96], "O61": [0.66, -1.8, 1.77], "La16": [2.35, -0.23, 1.15], "La10": [1.5, -0.2, -2.19], "O200": [-2.51, 0.64, 1.61], "O77": [-1.05, -0.12, -2.92], "La22": [-1.5, -1.21, 2.46], "O39": [2.83, 1.26, -0.65], "O49": [2.62, -1.9, -0.67], "O71": [-0.56, -2.97, -1.79], "O42": [-0.38, 1.0, 3.42], "La17": [-0.85, 3.67, -0.71], "O58": [0.81, 3.49, 1.56], "O80": [-2.42, -2.87, 1.09], "O75": [-3.44, 1.97, -1.11], "O158": [2.77, 1.8, 2.51], "O191": [3.09, -1.45, 3.02], "O204": [1.52, -1.44, -4.15], "La21": [-2.42, -4.02, -0.94], "O38": [3.84, -0.31, -2.93], "O67": [4.78, -0.42, 0.92], "O47": [-2.79, 4.75, -1.52], "La26": [-4.25, 3.91, 0.51], "La2": [-3.73, 3.28, -3.17], "O69": [2.45, -4.41, -3.08], "La13": [3.56, -2.49, -4.12], "O181": [-2.91, -2.22, -4.9], "O166": [3.55, -4.98, -0.22], "O40": [5.05, 3.43, -1.15], "O74": [3.47, 3.95, -4.03], "O37": [5.21, -3.46, -2.63], "La4": [4.34, 5.4, -2.34], "O44": [4.69, -0.64, -5.74], "La25": [1.55, -0.96, -7.48], "La14": [-3.73, -4.21, -5.68], "O79": [-4.44, 4.61, -5.07], "O76": [4.89, -3.75, -5.7], "La31": [0.31, -4.63, -7.14], "O41": [2.27, -3.2, -7.78], "O57": [-3.85, -3.01, -7.7], "O197": [-2.2, -5.38, -7.19], "La6": [4.75, -2.85, -7.93], "La27": [1.9, -4.07, -10.28]}}, "higher_forms_without_the_electronic_search": {"r²SCAN": [{"eV_higher": 0.71, "net_spin_moment_mu_B": 1, "new_bonds_angstrom": {"La16–O211": 2.6, "La17–O211": 2.59, "O193–O211": 1.35}}]}}, {"charge": "0", "formation_energy_eV": {"HSE06": -0.41, "HISS": -0.53, "r²SCAN": -0.44}, "in_HSE06": {"net_spin_moment_mu_B": 0, "atoms": [{"atom": "O211", "bonds_angstrom": {"O193": 1.438, "La15": 2.495, "La10": 2.537, "La16": 2.538, "La22": 3.051}, "iao_charge": -0.37}, {"atom": "La4", "bonds_angstrom": {"O37": 2.325, "O166": 2.341, "O69": 2.355, "O74": 2.409, "O40": 2.414}, "iao_charge": 1.02, "iao_charge_in_the_clean_stack": 1.1}, {"atom": "O47", "bonds_angstrom": {"La21": 2.32, "La2": 2.384, "La17": 2.443, "La26": 2.599}, "bond_angles_degrees": [92.3, 97.1, 101.7, 103.5, 105.3, 144.7], "iao_charge": -0.72, "iao_charge_in_the_clean_stack": -0.78}, {"atom": "La13", "bonds_angstrom": {"O204": 2.295, "O37": 2.432, "O69": 2.457, "O76": 2.47, "O38": 2.472, "O44": 2.71}, "iao_charge": 1.08, "iao_charge_in_the_clean_stack": 1.11}, {"atom": "O41", "bonds_angstrom": {"La25": 2.392, "La6": 2.501, "La31": 2.533, "La27": 2.614}, "bond_angles_degrees": [87.6, 98.9, 99.3, 104.9, 113.2, 150.2], "iao_charge": -0.77, "iao_charge_in_the_clean_stack": -0.76}, {"atom": "La14", "bonds_angstrom": {"O181": 2.278, "O57": 2.36, "O79": 2.367, "O76": 2.423, "O197": 2.456}, "iao_charge": 1.09, "iao_charge_in_the_clean_stack": 1.14}, {"atom": "La16", "bonds_angstrom": {"O191": 2.378, "O39": 2.384, "O61": 2.39, "O49": 2.481, "O158": 2.51, "O67": 2.518, "O211": 2.538}, "iao_charge": 1.07, "iao_charge_in_the_clean_stack": 1.11}, {"atom": "O193", "bonds_angstrom": {"O211": 1.438, "La17": 2.368, "La15": 2.496, "La10": 2.567}, "bond_angles_degrees": [72.5, 73.2, 98.7, 104.4, 132.2, 154.5], "iao_charge": -0.39, "iao_charge_in_the_clean_stack": -0.75}], "new_bonds_angstrom": {"La3–O81": 3.07, "La10–O211": 2.54, "La15–O211": 2.49, "La16–O211": 2.54, "La17–O47": 2.44, "La22–O211": 3.05, "La26–O47": 2.6, "La27–O41": 2.61, "La29–O75": 2.63, "O193–O211": 1.44}, "broken_bonds_angstrom": {"La4–O47": 4.03, "La13–O41": 4.02, "La14–O47": 4.76, "La16–O193": 3.34, "La18–O37": 3.56}, "largest_move_of_a_host_atom_angstrom": {"within 5 Å": 0.73, "beyond": 1.8}, "included_correction_for_periodic_images_eV": -0.01, "near_atoms_angstrom": {"O211": [0.0, 0.0, 0.0], "O193": [-0.16, 1.29, -0.62], "La15": [-2.29, 0.04, -1.0], "La10": [1.39, -0.11, -2.12], "La16": [2.27, -0.22, 1.12], "O61": [0.65, -1.87, 1.75], "La22": [-1.47, -1.18, 2.4], "O200": [-2.55, 0.66, 1.64], "O39": [2.85, 1.27, -0.65], "O77": [-1.17, -0.16, -3.07], "O49": [2.62, -1.9, -0.67], "O71": [-0.56, -2.98, -1.81], "O42": [-0.38, 1.0, 3.43], "La17": [-0.8, 3.57, -0.67], "O80": [-2.38, -2.9, 1.11], "O58": [0.82, 3.5, 1.57], "O75": [-3.42, 1.98, -1.1], "O158": [2.77, 1.8, 2.52], "O191": [3.07, -1.44, 3.0], "O204": [1.48, -1.39, -4.12], "La21": [-2.39, -4.06, -0.93], "O38": [3.83, -0.29, -2.9], "O67": [4.77, -0.4, 0.91], "O47": [-2.78, 4.73, -1.51], "La26": [-4.22, 3.91, 0.49], "La2": [-3.71, 3.28, -3.15], "O69": [2.44, -4.41, -3.09], "La13": [3.52, -2.44, -4.08], "O166": [3.58, -4.95, -0.23], "O181": [-2.92, -2.24, -4.94], "O40": [5.07, 3.44, -1.16], "O74": [3.47, 3.94, -4.04], "O37": [5.2, -3.45, -2.64], "La4": [4.34, 5.41, -2.35], "O44": [4.69, -0.62, -5.71], "La25": [1.56, -0.98, -7.47], "La14": [-3.77, -4.21, -5.69], "O79": [-4.46, 4.61, -5.06], "O76": [4.85, -3.75, -5.7], "La31": [0.29, -4.66, -7.13], "O41": [2.27, -3.23, -7.82], "O57": [-3.86, -3.01, -7.71], "O197": [-2.22, -5.37, -7.19], "La6": [4.74, -2.86, -7.92], "La27": [1.88, -4.07, -10.26]}}, "higher_forms_without_the_electronic_search": {"r²SCAN": [{"eV_higher": 0.44, "net_spin_moment_mu_B": 0, "new_bonds_angstrom": {"La3–O81": 2.92, "La16–O211": 2.52, "La17–O47": 2.55, "La17–O211": 2.48, "La26–O47": 2.55, "La27–O41": 2.65, "La29–O75": 2.84, "La30–O211": 2.68, "O193–O211": 1.47}, "broken_bonds_angstrom": {"La4–O47": 3.93, "La13–O41": 3.9, "La14–O47": 4.69, "La18–O37": 3.58}}, {"eV_higher": 0.79, "net_spin_moment_mu_B": 0, "new_bonds_angstrom": {"La15–O211": 2.47, "La17–O211": 2.59, "La22–O211": 2.74, "O193–O211": 1.46}}, {"eV_higher": 0.86, "net_spin_moment_mu_B": 0, "new_bonds_angstrom": {"La16–O42": 2.6, "La22–O211": 2.56, "O42–O211": 1.45, "Hf92–O211": 2.18, "Hf97–O211": 2.14}, "broken_bonds_angstrom": {"O42–Hf92": 2.96, "O42–Hf97": 3.08, "Hf92–O134": 3.02, "Hf97–O157": 2.94}}, {"eV_higher": 1.19, "net_spin_moment_mu_B": 0, "new_bonds_angstrom": {"La22–O193": 2.5, "La26–O64": 2.82, "La30–O87": 2.68, "La35–O80": 2.86, "O55–Hf130": 2.62, "O88–O211": 1.51, "Hf97–O211": 2.18, "Hf108–O194": 2.35, "Hf113–O208": 2.29, "Hf113–O211": 2.11, "Hf128–O206": 2.31}, "broken_bonds_angstrom": {"La22–O134": 3.48, "La28–O64": 3.68, "O87–Hf113": 3.59, "Hf92–O194": 3.72, "Hf108–O208": 3.01}}, {"eV_higher": 1.24, "net_spin_moment_mu_B": 0, "new_bonds_angstrom": {"La16–O211": 2.57, "La32–O191": 2.92, "Hf113–O211": 2.2, "O191–O211": 1.5}}]}}, {"charge": "−1", "formation_energy_eV": {"HSE06": 2.19, "HISS": 2.62, "r²SCAN": 1.01}, "in_HSE06": {"net_spin_moment_mu_B": 1, "atoms": [{"atom": "O211", "bonds_angstrom": {"Hf113": 2.105, "Hf97": 2.147}, "bond_angles_degrees": [117.4], "iao_charge": -0.54}, {"atom": "O88", "bonds_angstrom": {"Hf97": 2.087, "Hf113": 2.206, "Hf130": 2.334, "La22": 2.385}, "bond_angles_degrees": [91.1, 102.2, 111.1, 112.8, 115.6, 121.9], "iao_charge": -0.63, "iao_charge_in_the_clean_stack": -0.76}, {"atom": "La22", "bonds_angstrom": {"O80": 2.309, "O61": 2.33, "O88": 2.385, "O200": 2.398, "O193": 2.597, "O85": 2.783, "O42": 2.915}, "iao_charge": 1.08, "iao_charge_in_the_clean_stack": 1.0}, {"atom": "O131", "bonds_angstrom": {"Hf130": 1.988, "Hf95": 2.065, "Hf116": 2.439}, "bond_angles_degrees": [99.9, 107.1, 153.0], "iao_charge": -0.75, "iao_charge_in_the_clean_stack": -0.76}, {"atom": "O134", "bonds_angstrom": {"Hf95": 2.143, "Hf102": 2.158, "Hf97": 2.259, "Hf92": 2.45}, "bond_angles_degrees": [98.0, 99.7, 102.7, 105.4, 110.9, 134.5], "iao_charge": -0.82, "iao_charge_in_the_clean_stack": -0.8}, {"atom": "La28", "bonds_angstrom": {"O87": 2.369, "O49": 2.412, "O71": 2.46, "O166": 2.47, "O69": 2.497, "O43": 2.677}, "iao_charge": 1.15, "iao_charge_in_the_clean_stack": 1.21}, {"atom": "O64", "bonds_angstrom": {"La21": 2.213, "La17": 2.266, "La35": 2.512, "La26": 2.82}, "bond_angles_degrees": [92.4, 92.7, 94.0, 97.9, 116.9, 147.7], "iao_charge": -0.65, "iao_charge_in_the_clean_stack": -0.69}, {"atom": "La30", "bonds_angstrom": {"O39": 2.289, "O43": 2.385, "O65": 2.388, "O58": 2.392, "O87": 2.659, "O158": 2.827, "O40": 3.015}, "iao_charge": 1.08, "iao_charge_in_the_clean_stack": 1.07}], "new_bonds_angstrom": {"La22–O193": 2.6, "La26–O64": 2.82, "La30–O87": 2.66, "La35–O80": 2.87, "Hf97–O211": 2.15, "Hf108–O194": 2.35, "Hf113–O208": 2.31, "Hf113–O211": 2.11, "Hf128–O206": 2.33}, "broken_bonds_angstrom": {"La22–O131": 3.22, "La22–O134": 3.45, "La28–O64": 3.69, "La30–O166": 3.23, "O87–Hf113": 3.72, "Hf92–O194": 3.71, "Hf108–O208": 3.02}, "largest_move_of_a_host_atom_angstrom": {"within 5 Å": 0.89, "beyond": 1.0}, "hirshfeld_spins": {"O211": 0.62, "O88": 0.28}, "hyperfine_couplings_MHz": [{"atom": "O211", "isotope": "O-17", "isotropic": -40.6, "principal_values": [-253.1, 64.8, 66.3]}, {"atom": "O88", "isotope": "O-17", "isotropic": -48.4, "principal_values": [-154.1, 4.3, 4.7]}, {"atom": "O131", "isotope": "O-17", "isotropic": -6.1, "principal_values": [-17.8, -0.4, -0.2]}, {"atom": "O178", "isotope": "O-17", "isotropic": -2.5, "principal_values": [-7.5, 0.0, 0.1]}], "localised_orbitals": [{"eV": 2.24, "spin": "down", "filling": 0.0, "share_on_the_near_atoms": 0.92, "largest_shares": {"O211": 0.56, "O88": 0.26}}], "included_correction_for_periodic_images_eV": 0.05, "near_atoms_angstrom": {"O193": [-0.16, 0.09, 0.09], "La10": [1.33, -0.07, -2.0], "La15": [-2.35, 0.09, -0.99], "La16": [2.24, -0.24, 1.21], "La22": [-1.2, -1.3, 2.02], "O39": [2.64, 1.47, -0.53], "La17": [-0.66, 3.0, -0.41], "O61": [0.96, -2.18, 1.99], "O77": [-1.09, -0.07, -2.91], "O49": [2.47, -1.8, -0.65], "O200": [-2.81, 0.41, 1.53], "O71": [-0.67, -3.12, -1.71], "O42": [-0.59, 1.18, 3.44], "O58": [0.64, 3.3, 1.55], "O75": [-2.86, 2.34, -1.13], "O158": [2.71, 1.79, 2.45], "O80": [-2.05, -3.3, 1.25], "Hf92": [-2.55, 1.75, 2.93], "La28": [1.45, -3.98, -0.81], "La30": [2.65, 3.61, 0.29], "O88": [-0.34, -1.64, 4.22], "O211": [1.39, -0.38, 4.33], "O43": [1.09, 4.42, -1.33], "Hf113": [1.7, -2.39, 3.81], "La21": [-2.58, -4.21, -1.07], "O85": [-3.77, -1.7, 3.02], "O64": [-1.6, 5.04, -0.14], "Hf97": [-0.44, 0.12, 5.35], "O134": [-2.63, 0.17, 4.8], "O87": [1.72, -5.1, 1.26], "La26": [-4.06, 3.95, 0.69], "Hf116": [-3.74, -3.74, 2.29], "La35": [-0.59, 5.39, 2.14], "O131": [-2.41, -3.26, 4.28], "O166": [3.84, -4.48, -0.46], "O69": [2.48, -4.45, -3.03], "O65": [4.56, 3.94, 1.68], "Hf95": [-3.54, -1.75, 5.11], "O40": [5.29, 3.56, -1.16], "Hf130": [-0.84, -3.55, 5.47], "Hf102": [-3.32, 1.4, 6.43]}}, "higher_forms_without_the_electronic_search": {"r²SCAN": [{"eV_higher": 0.29, "net_spin_moment_mu_B": 1, "new_bonds_angstrom": {"La16–O211": 2.98, "Hf97–O211": 2.27, "Hf114–O211": 2.2}}, {"eV_higher": 0.34, "net_spin_moment_mu_B": 1, "new_bonds_angstrom": {"La22–O193": 3.0, "La26–O64": 2.68, "La30–O87": 2.71, "La35–O80": 3.09, "Hf97–O211": 2.14, "Hf104–O211": 2.36, "Hf108–O194": 2.32, "Hf113–O208": 2.3, "Hf114–O211": 2.26, "Hf128–O206": 2.38}, "broken_bonds_angstrom": {"La22–O134": 3.24, "La28–O64": 3.75, "La30–O166": 3.16, "O87–Hf113": 3.68, "Hf92–O194": 3.7, "Hf108–O208": 2.97}}, {"eV_higher": 0.44, "net_spin_moment_mu_B": 1, "new_bonds_angstrom": {"La15–O71": 2.68, "La16–O211": 2.62, "La17–O211": 2.55, "La18–O77": 2.72, "La35–O80": 3.02, "Hf92–O211": 2.56, "Hf114–O211": 2.08}, "broken_bonds_angstrom": {"La10–O77": 3.57, "La18–O37": 3.36, "Hf92–O134": 3.1, "Hf97–O157": 2.91}}, {"eV_higher": 0.64, "net_spin_moment_mu_B": 1, "new_bonds_angstrom": {"La3–O211": 2.99, "La16–O211": 2.61, "La32–O211": 2.6, "Hf113–O211": 2.09, "Hf127–O211": 2.13}}]}}, {"charge": "−2", "formation_energy_eV": {"HSE06": 2.9, "HISS": 3.65, "r²SCAN": 1.2}, "in_HSE06": {"net_spin_moment_mu_B": 0, "atoms": [{"atom": "O211", "bonds_angstrom": {"Hf113": 1.972, "Hf119": 1.983}, "bond_angles_degrees": [135.0], "iao_charge": -0.76}, {"atom": "La28", "bonds_angstrom": {"O87": 2.356, "O49": 2.424, "O166": 2.477, "O71": 2.504, "O69": 2.514, "O43": 2.609}, "iao_charge": 1.15, "iao_charge_in_the_clean_stack": 1.21}, {"atom": "O64", "bonds_angstrom": {"La21": 2.187, "La17": 2.311, "La35": 2.517, "La26": 2.901}, "bond_angles_degrees": [91.6, 93.5, 94.8, 95.5, 116.0, 148.0], "iao_charge": -0.66, "iao_charge_in_the_clean_stack": -0.69}, {"atom": "La30", "bonds_angstrom": {"O39": 2.281, "O65": 2.35, "O58": 2.378, "O43": 2.402, "O87": 2.703, "O158": 2.876, "O40": 3.132}, "iao_charge": 1.07, "iao_charge_in_the_clean_stack": 1.07}, {"atom": "O166", "bonds_angstrom": {"La4": 2.313, "La32": 2.369, "La28": 2.477, "La3": 2.519}, "bond_angles_degrees": [96.7, 98.3, 100.9, 101.6, 109.1, 141.8], "iao_charge": -0.68, "iao_charge_in_the_clean_stack": -0.71}, {"atom": "La32", "bonds_angstrom": {"O166": 2.369, "O87": 2.376, "O149": 2.529, "O156": 2.531, "O191": 2.575, "O151": 2.601, "O65": 2.694, "O81": 3.026}, "iao_charge": 1.11, "iao_charge_in_the_clean_stack": 1.08}, {"atom": "O206", "bonds_angstrom": {"Hf108": 1.984, "Hf114": 2.07, "Hf128": 2.389}, "bond_angles_degrees": [98.2, 110.5, 147.4], "iao_charge": -0.76, "iao_charge_in_the_clean_stack": -0.74}, {"atom": "O87", "bonds_angstrom": {"La28": 2.356, "La32": 2.376, "La35": 2.609, "La30": 2.703}, "bond_angles_degrees": [84.9, 96.7, 103.2, 105.0, 107.5, 145.2], "iao_charge": -0.75, "iao_charge_in_the_clean_stack": -0.75}], "new_bonds_angstrom": {"La26–O64": 2.9, "La30–O87": 2.7, "La32–O191": 2.58, "La35–O80": 2.65, "Hf107–O140": 2.28, "Hf108–O194": 2.34, "Hf113–O208": 2.48, "Hf113–O211": 1.97, "Hf119–O211": 1.98, "Hf128–O206": 2.39}, "broken_bonds_angstrom": {"La28–O64": 3.68, "La30–O166": 3.26, "La32–O206": 3.53, "O87–Hf113": 3.6, "Hf92–O194": 3.74, "Hf108–O208": 2.97, "Hf119–O140": 3.69, "Hf119–O198": 3.24}, "largest_move_of_a_host_atom_angstrom": {"within 5 Å": 1.01, "beyond": 0.96}, "included_correction_for_periodic_images_eV": 0.17, "near_atoms_angstrom": {"O193": [-0.05, 0.47, -0.2], "La15": [-2.27, -0.05, -0.97], "La16": [2.21, -0.23, 1.11], "La10": [1.36, -0.03, -2.1], "O61": [0.87, -1.93, 2.03], "La17": [-0.61, 2.9, -0.43], "O49": [2.37, -1.79, -0.75], "O200": [-2.67, 0.21, 1.54], "La22": [-1.34, -1.53, 2.41], "O39": [2.74, 1.51, -0.59], "O77": [-1.1, -0.13, -3.0], "O42": [-0.47, 0.99, 3.43], "O71": [-0.75, -3.1, -1.7], "O58": [0.66, 3.31, 1.57], "O75": [-2.84, 2.21, -1.13], "O158": [2.66, 1.71, 2.48], "O80": [-1.98, -3.52, 1.35], "La28": [1.42, -4.02, -0.85], "Hf114": [1.04, 2.53, 3.41], "La30": [2.66, 3.6, 0.32], "O191": [3.43, -2.15, 2.35], "O43": [1.15, 4.44, -1.36], "Hf113": [1.81, -2.43, 3.73], "La21": [-2.59, -4.3, -1.05], "O64": [-1.59, 4.98, -0.14], "O211": [2.58, -0.79, 4.5], "La3": [4.7, -2.14, -0.94], "O87": [1.72, -5.04, 1.25], "La26": [-4.07, 3.78, 0.75], "La35": [-0.64, 5.34, 2.16], "O166": [3.83, -4.48, -0.54], "O69": [2.49, -4.45, -3.09], "O206": [2.53, 3.89, 3.85], "Hf128": [4.41, 2.51, 3.33], "O156": [-5.29, -2.86, 1.21], "O65": [4.56, 3.76, 1.68], "La32": [3.98, -4.61, 1.82], "O40": [5.38, 3.56, -1.23], "O149": [3.07, -4.09, 4.13], "O81": [-4.29, -5.01, 0.58], "Hf119": [4.3, -0.31, 5.36], "Hf108": [1.81, 5.39, 4.92], "La4": [4.69, -5.42, -2.47], "O151": [-5.17, -4.49, 3.65]}}, "change of HSE06's formation energy in a cell of twice the area, eV": -0.04, "higher_forms_without_the_electronic_search": {"r²SCAN": [{"eV_higher": 0.05, "net_spin_moment_mu_B": 0, "new_bonds_angstrom": {"La26–O64": 2.87, "La30–O87": 2.68, "La32–O191": 2.59, "La35–O80": 2.65, "Hf107–O140": 2.3, "Hf108–O194": 2.36, "Hf113–O208": 2.47, "Hf113–O211": 1.98, "Hf119–O144": 2.79, "Hf119–O211": 1.99, "Hf128–O206": 2.4}, "broken_bonds_angstrom": {"La28–O64": 3.7, "La30–O166": 3.21, "La32–O206": 3.54, "O87–Hf113": 3.6, "Hf92–O194": 3.73, "Hf108–O208": 2.98, "Hf119–O140": 3.69, "Hf119–O198": 3.29, "Hf128–O140": 3.24}}, {"eV_higher": 0.44, "net_spin_moment_mu_B": 0, "new_bonds_angstrom": {"La26–O64": 2.65, "O55–Hf130": 2.67, "Hf97–O211": 2.01, "Hf104–O211": 2.27, "Hf108–O157": 2.72, "Hf108–O194": 2.47, "Hf114–O211": 2.13, "Hf128–O206": 2.44}, "broken_bonds_angstrom": {"La28–O64": 3.82, "Hf92–O194": 3.51, "Hf97–O157": 3.23, "Hf108–O208": 3.29}}]}}], "to_add_to_HSE06's_formation_energies_eV": {"with O from amorphous La₂O₃ that is in equilibrium with the element La": 5.65}, "charges_tried_and_not_held": {"HSE06": {"+2": "the charge or a change of bonds went elsewhere in the stack"}, "r²SCAN": {"+2": "a hole lay in the stack's own filled states, wholly or in part"}}, "agreement_of_the_functionals": {"formation_energies_of_one_sign": "4 of 4"}, "run_times": ["r²SCAN relaxation in our DFT code (210 atoms): 86 s on 16 vCPUs (AMD EPYC).", "search of the defect's forms with the learned potential PET-MAD, 2 runs (211 atoms): 460 to 515 s each on 16 vCPUs (AMD EPYC).", "r²SCAN single point with a search for lower states in our DFT code (210 atoms): 409 s on 16 vCPUs (AMD EPYC).", "r²SCAN rough single points on the proposed forms in our DFT code, 5 runs (211 atoms): 220 to 524 s each on 16 vCPUs (AMD EPYC 9755, Intel Xeon 6975P-C, Intel Xeon Platinum 8375C).", "r²SCAN relaxation in our DFT code, 32 runs (210 to 211 atoms): 13 to 46 s each on one H100.", "relaxations with a learned potential, and not DFT, 7 runs (211 atoms): 11 to 19 s each on one shared H100.", "r²SCAN single point with a search for lower states in our DFT code, 6 runs (211 atoms): 16 to 18 s each on one H100.", "HSE06 relaxation in our DFT code, 2 runs (210 to 420 atoms): 26 to 34 s each on one H200.", "HSE06 single point with a search for lower states in our DFT code (210 atoms): 53 s on one H200.", "HSE06 relaxation in our DFT code, 10 runs (211 to 421 atoms): 20 to 334 s each on one H100.", "HSE06 single point with a search for lower states in our DFT code, 8 runs (211 atoms): 55 to 75 s each on one H100.", "HISS single point with a search for lower states in our DFT code, 4 runs (211 atoms): 71 to 103 s each on one H100.", "HISS single point with a search for lower states in our DFT code (210 atoms): 81 s on one H200.", "TASK single point with a search for lower states in our DFT code, 4 runs (211 atoms): 16 to 19 s each on one H100.", "TASK single point with a search for lower states in our DFT code (210 atoms): 364 s on 16 vCPUs (AMD EPYC)."]}